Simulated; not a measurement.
{"formula": "Ca2Ir3CuSi4", "space_group": "P-4m2", "property": "Mössbauer parameters", "of": {"nucleus": "193Ir"}, "method": {"name": "r²SCAN", "program": "dft", "known_error": "These runs use's own PAW data, which differ from the ground state's."}, "notes": ["Spin–orbit coupling is left out, which can move the gradients at and beside Ir. In our tests it moved some heavy elements' by next to nothing, and Bi's in Bi₂Se₃ by over half."], "structure": {"cell": {"a": 4.092, "c": 9.951}, "sites": [["Ca", "2g", 0, 0.5, 0.2508], ["Ir", "1a", 0, 0, 0], ["Ir", "2g", 0, 0.5, 0.6287], ["Cu", "1b", 0.5, 0.5, 0], ["Si", "1c", 0.5, 0.5, 0.5], ["Si", "1d", 0, 0, 0.5], ["Si", "2g", 0, 0.5, 0.8719]], "relaxed_in": "r²SCAN", "starting_structure": "a calculated one from the Alexandria database"}, "values": {"sites": {"Ir1": {"isomer_shift_mm_per_s": 0.75, "quadrupole_splitting_mm_per_s": -0.17, "Vzz_1e21_V_per_m2": -1.12, "asymmetry": 0, "Vzz_axis": "along c"}, "Ir2": {"isomer_shift_mm_per_s": 1.55, "quadrupole_splitting_mm_per_s": -1.54, "Vzz_1e21_V_per_m2": -9.81, "asymmetry": 0.31, "Vzz_axis": "along c (towards a neighbouring Si)"}}, "mean_isomer_shift_mm_per_s": 1.28}, "ground_state": {"method": "r²SCAN", "program": "dft", "energy_above_hull_meV_per_atom": 87, "magnetic_order": "none"}, "notes_on_the_results": {"notes": ["The parameters are for atoms at rest. Velocities are for the γ ray of 73 keV. The splitting has the sign of eQVzz, for the ground level's tabulated quadrupole moment Q of +751 mb (Stone, IAEA, INDC(NDS)-0833, 2021). A site's number counts its element's sites in the structure's order.", "By Löwdin's projections in the DFT code, Ir1's d orbitals hold 8.17 electrons, and dxy + dx²−y² − (dxz + dyz)/2 − dz² is −0.17, with z along the axis of Vzz; Ir2's d orbitals hold 8.18 electrons, and dxy + dx²−y² − (dxz + dyz)/2 − dz² is +0.02, with z along the axis of Vzz. These counts move charge from anions to cations, so they compare only between sites with like neighbours, and to about 0.03 electron. A positive imbalance makes Vzz more positive, but uneven p orbitals, which aren't counted, often outweigh it.", "The isomer shift is against Ir metal, from the density at the nucleus by a straight line that is fitted to the measured shifts of 7 sites. So few sites make the known error itself unsure, and five of them are complex ions, which we calculated in salts of our own choice."]}, "run_times": {"this_property": ["r²SCAN single point with electric field gradients (10 atoms, 2,352 k-points): 2.3 min on 4 vCPUs (Intel Xeon).", "r²SCAN single point with electric field gradients on a coarser k-mesh as a check (10 atoms, 1,152 k-points): 33 s on 4 vCPUs (Intel Xeon).", "r²SCAN single point (10 atoms, 576 k-points): 33 s on 4 vCPUs (AMD EPYC).", "Together these used 14 vCPU-minutes."]}}